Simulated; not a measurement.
{"formula": "C20H12CuN2O4", "space_group": "C2/c", "property": "band gap and magnetic moments under pressure", "method": {"name": "r²SCAN+rVV10, from cells of slightly less and more volume with the shape and atoms relaxed, at 0 K", "program": "dft", "known_error": "In our tests of r²SCAN on nine mostly stiff crystals without moments, the gap's dE/d ln V was on average 1.0 eV from the measured one and its dE/dP 7 meV per GPa, though a soft crystal's error per GPa can be many times that, and those tests say nothing of a magnet's slopes."}, "notes": ["Its molecules, chains or layers are only weakly bound to one another, so the modulus, and any slope per GPa, is rough.", "The remaining notes are on the crystal's structure and ground state.", "r²SCAN binds monovalent Cu in oxides too weakly against divalent Cu and the metal, by about 0.1 eV for each Cu atom in our test against measurement. So it makes Cu₂O unstable against CuO and Cu, though the real one is stable.", "Without a U, the gap in r²SCAN+rVV10 of a compound with moments on an open d shell can be several times too narrow.", "r²SCAN+rVV10 can choose the wrong magnetic order, or give one to a crystal that really has none."], "caution": "Some of these results are doubtful; see the notes after them.", "values": {"gap_slope_with_pressure_meV_per_GPa": -48.2, "gap_slope_with_log_volume_eV": 0.97, "least_direct_gap_slope_with_log_volume_eV": null, "log_moment_slope_with_log_volume": null, "hydrostatic_bulk_modulus_GPa": 20.1}, "structure": {"cell": {"a": 13.092, "b": 11.524, "c": 12.188, "beta": 111.05}, "sites": [["N", "8f", 0.0955, 0.2374, 0.2201], ["H", "8f", 0.0136, 0.3376, 0.6622], ["H", "8f", 0.0208, 0.3564, 0.4651], ["H", "8f", 0.1076, 0.1879, 0.7978], ["H", "8f", 0.157, 0.1935, 0.3954], ["H", "8f", 0.2249, 0.0646, 0.9586], ["H", "8f", 0.206, 0.4442, 0.6253], ["Cu", "4e", 0, 0.3568, 0.25], ["C", "8f", 0.0321, 0.2921, 0.0175], ["C", "8f", 0.0359, 0.2802, 0.907], ["C", "8f", 0.0991, 0.2222, 0.1105], ["C", "8f", 0.1049, 0.1967, 0.8853], ["C", "8f", 0.1621, 0.1775, 0.3098], ["C", "8f", 0.1706, 0.1274, 0.9741], ["C", "8f", 0.1707, 0.1386, 0.0896], ["C", "8f", 0.175, 0.4892, 0.3203], ["C", "8f", 0.2382, 0.0985, 0.2975], ["C", "8f", 0.2423, 0.0766, 0.188], ["O", "8f", 0.0928, 0.4774, 0.2242], ["O", "8f", 0.1881, 0.4336, 0.4114]], "relaxed_in": "r²SCAN+rVV10", "starting_structure": "a measured one from the Crystallography Open Database"}, "ground_state": {"method": "r²SCAN+rVV10", "program": "dft", "energy_above_hull_meV_per_atom": 228, "band_gap_eV": 1.72, "magnetic_order": "ferromagnetic", "kind_of_order_is_decided_in_this_method": false}, "notes_on_the_results": {"notes": ["With 2% less and more volume (steps of 0.02 in ln V), and the shape and atoms relaxed, in the same magnetic order, the pressure changes by +0.42 and −0.38 GPa, which is a bulk modulus of 20.1 GPa. Each 1% of volume changes a by −0.30%, b by 0.77% and c by 0.15%, and the angles too.", "The r²SCAN+rVV10 gap changes by −22 meV when squeezed and by +17 meV when stretched, so dE/d ln V is 0.97 eV and dE/dP is −48.2 meV per GPa.", "The least direct gap changes by −32 meV when squeezed and by +21 meV when stretched. Those make no single slope. The squeezed side alone gives a dE/d ln V of 1.58 eV and the stretched side 1.07, and neither counts as a result.", "The moments are too weak for a slope, at 0.031 μB per atom. From the squeezed cell to the stretched one, the integral of the spin density's size is 0.031, 0.031 and 0.031 μB per atom.", "A slope of under 1 eV in the volume is within the method's error, so even its sign is unsure.", "The remaining notes are on the crystal's structure and ground state.", "The crystal's relaxation moved far from the starting structure.", "Its cell's c ends 8% shorter than in the measured structure from which it began. The calculation leaves out thermal and zero-point expansion.", "The magnetic order is undecided, since the lowest states are too close to rank with confidence."]}, "run_times": {"this_property": ["r²SCAN+rVV10 relaxation in a fixed cell, 9 runs (78 atoms, 48 k-points, spin-polarised): from 66 s (1 step) to 7.5 min (8 steps) on 16 vCPUs, summing to 27 min.", "r²SCAN+rVV10 single point with band energies, 3 runs (78 atoms, 48 k-points, spin-polarised): from 71 s to 2.0 min (both of those: bands at 40 k-points) on 16 vCPUs (Intel Xeon), summing to 4.9 min.", "Together these used 8.6 vCPU-hours."]}}